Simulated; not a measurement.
{"formula": "Hf2ZrIrCu2Al3", "space_group": "Amm2", "property": "electric field gradients and quadrupole couplings", "method": {"name": "r²SCAN", "program": "dft", "known_error": "These runs use's own PAW data, which differ from the ground state's."}, "notes": ["The gradients are for atoms at rest. Vzz is the tensor's principal value of largest size. A coupling is the size of eQVzz/h, for the isotope's tabulated quadrupole moment Q (Stone, IAEA, INDC(NDS)-0833, 2021). A site's number counts its element's sites in the structure's order.", "Spin–orbit coupling is left out, which can move the gradients at and beside Hf and Ir. In our tests it moved some heavy elements' by next to nothing, and Bi's in Bi₂Se₃ by over half."], "caution": "Some of these results are doubtful; see the notes after them.", "structure": {"cell": {"a": 4.069, "b": 11.307, "c": 6.488}, "sites": [["Hf", "4d", 0, 0.2095, 0], ["Zr", "2a", 0, 0, 0.3697], ["Ir", "2a", 0, 0, 0.7945], ["Cu", "4e", 0.5, 0.1685, 0.2897], ["Al", "2b", 0.5, 0, 0.0378], ["Al", "4e", 0.5, 0.123, 0.6666]], "relaxed_in": "r²SCAN", "starting_structure": "a calculated one from the Open Quantum Materials Database"}, "values": {"sites": {"Hf": {"Vzz_1e21_V_per_m2": -12.7, "asymmetry": 0.27, "isotope": "177Hf", "quadrupole_coupling_size_MHz": 1037, "highest_NQR_line_MHz": 221}, "Zr": {"Vzz_1e21_V_per_m2": -5.2, "asymmetry": 0.02, "isotope": "91Zr", "quadrupole_coupling_size_MHz": 22.1, "highest_NQR_line_MHz": 6.64}, "Ir": {"Vzz_1e21_V_per_m2": -13.9, "asymmetry": 0.06, "Vzz_axis": "along a", "isotope": "191Ir", "quadrupole_coupling_size_MHz": 274, "highest_NQR_line_MHz": 137}, "Cu": {"Vzz_1e21_V_per_m2": -2.94, "asymmetry": 0.28, "isotope": "63Cu", "quadrupole_coupling_size_MHz": 15.6, "highest_NQR_line_MHz": 7.91}, "Al1": {"Vzz_1e21_V_per_m2": -1.47, "asymmetry": 0.6, "isotope": "27Al", "quadrupole_coupling_size_MHz": 5.22, "highest_NQR_line_MHz": 1.47}, "Al2": {"Vzz_1e21_V_per_m2": -1.17, "asymmetry": 0.45, "isotope": "27Al", "quadrupole_coupling_size_MHz": 4.13, "highest_NQR_line_MHz": 1.2}}}, "ground_state": {"method": "r²SCAN", "program": "dft", "energy_above_hull_meV_per_atom": 2, "magnetic_order": "none"}, "notes_on_the_results": {"notes": ["By Löwdin's projections in the DFT code, Ir's d orbitals hold 8.09 electrons, and dxy + dx²−y² − (dxz + dyz)/2 − dz² is −0.05, with z along the axis of Vzz. These counts move charge from anions to cations, so they compare only between sites with like neighbours, and to about 0.03 electron. A positive imbalance makes Vzz more positive, but uneven p orbitals, which aren't counted, often outweigh it.", "The gradient at Ir is less sure than the known error says.", "At Hf, Zr, Cu, Al1 and Al2, a coarser mesh of k-points may change the gradient by up to a quarter, or by 0.04 × 10²¹ V/m² where it is small."]}, "run_times": {"this_property": ["r²SCAN single point with electric field gradients (9 atoms, 2,800 k-points): 7.7 min on 4 vCPUs (Intel Xeon).", "r²SCAN single point with electric field gradients on a coarser k-mesh as a check (9 atoms, 1,300 k-points): 1.8 min on 4 vCPUs (Intel Xeon).", "r²SCAN single point (9 atoms, 648 k-points): 63 s on 4 vCPUs (AMD EPYC).", "Together these used 42 vCPU-minutes."]}}